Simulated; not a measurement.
{"formula": "In2Ga3", "space_group": "R-3m", "property": "Bader charges", "method": {"name": "r²SCAN, with Bader's analysis of the density", "program": "our DFT code", "known_error": "In our tests on over 100 crystals, our DFT code's and VASP's mean charges of an element differed by 0.01 e in the median, and by about 0.3 e at most, in perchlorates, where our DFT code's match a calculation with all the electrons."}, "notes": ["Sites are numbered by element in the order of the structure's list, and are given only where an element's atoms differ by 0.05 e or more.", "A Bader charge is not an oxidation state: in a salt it's usually smaller, and in an alloy it also counts how the atoms share the space.", "Our own script averages the atoms' charges, and gives any maximum of the density on a bond between two like atoms of a non-metal or metalloid to those atoms.", "Electrons between the atoms, as in an electride, count as an atom's unless the density has a maximum there."], "values": {"mean_charges_e": {"In": 0.14, "Ga": -0.09}, "charges_of_unlike_sites_e": {"In1": 0.18, "In2": 0.1}, "mean_basin_volumes_Å3": {"In": 24.8, "Ga": 19.4}}, "structure": {"cell": {"a": 5.666, "c": 23.216}, "sites": [["In", "6c", 0, 0, 0.066], ["In", "6c", 0, 0, 0.3377], ["Ga", "18h", 0.1634, 0.8366, 0.2154]], "relaxed_in": "r²SCAN", "starting_structure": "a calculated one, made by putting other elements into a structure from the Materials Project or the Crystallography Open Database and relaxing it with the learned potential PET-OMat"}, "ground_state": {"method": "r²SCAN", "program": "our DFT code", "energy_above_hull_meV_per_atom": 87, "magnetic_order": "none"}, "notes_on_the_results": {"notes": ["The remaining notes are on the crystal's structure and ground state.", "Another structure of this formula, one from Alexandria in space group R-3m too but with its atoms arranged differently, lies 9 meV per atom below the crystal."]}, "run_times": {"this_property": ["Our DFT code, r²SCAN single point with Bader charges (10 atoms, 500 k-points): 22 s on 4 vCPUs (AMD EPYC)."]}}